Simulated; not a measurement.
{"formula": "KMn3AlO8", "space_group": "Cm", "property": "magnetic ground state among collinear orders", "method": {"name": "r²SCAN+U (U = 1.7 eV on Mn)", "program": "dft", "known_error": "On oxides and halides with a U in our tests, it told rightly whether a magnet has a net moment or is an antiferromagnet in 158 of 184, missed measured ordered moments by 0.3 μB on average, and gave an order to 10 of 11 that really have none. Its competing phases and elements may have used any of our builds. Put on one zero, their energies agreed within 0.13 meV per atom in nine of ten, but about one magnetic run in fifty ended in another state."}, "notes": ["The moments are spins alone, and a site's is that within a sphere whose radius is about 0.4 of its atom's shortest bond.", "A label such as Mn1 counts that element's sites, in the structure's order.", "In our tests on oxides, the gap in r²SCAN with a U missed measured ones by 0.5 eV on average, and was about as often too wide as too narrow."], "caution": "Some of these results are doubtful; see the notes after them.", "structure": {"cell": {"a": 13.647, "b": 2.872, "c": 9.711, "beta": 134.91}, "sites": [["K", "2a", 0, 0, 0], ["Mn", "2a", 0.1598, 0, 0.8254], ["Mn", "2a", 0.3375, 0, 0.48], ["Mn", "2a", 0.6707, 0, 0.5167], ["Al", "2a", 0.853, 0, 0.1866], ["O", "2a", 0.0467, 0, 0.3795], ["O", "2a", 0.3037, 0, 0.6457], ["O", "2a", 0.3353, 0, 0.2903], ["O", "2a", 0.3492, 0, 0.0504], ["O", "2a", 0.6547, 0, 0.9485], ["O", "2a", 0.6724, 0, 0.7108], ["O", "2a", 0.7034, 0, 0.354], ["O", "2a", 0.9608, 0, 0.6176]], "relaxed_in": "r²SCAN+U (U = 1.7 eV on Mn)", "starting_structure": "a guess, made by putting other elements into another crystal's structure, and relaxing or resizing it with learned potentials"}, "values": {"magnetic_order": "antiferromagnetic", "kind_of_order_is_decided_in_this_method": true, "net_moment_μB_per_formula_unit": 0.0, "site_moments_μB": {"Mn1": [2.59, -2.59], "Mn2": [2.54, -2.54], "Mn3": [2.59, -2.59], "O2": [0.04, -0.04], "O4": [0.04, -0.04], "O5": [0.04, -0.04], "O7": [0.06, -0.06]}, "list_of_orders": [{"order": "the ground state's order (spins opposed in none of the Mn1–Mn1 pairs at 2.87 Å, none of the Mn2–Mn3 pairs at 2.92 Å, all of the Mn1–Mn3 pairs at 3.43 Å, all of the Mn1–Mn2 pairs at 3.45 Å and none at 4.96 Å)", "energy_meV_per_magnetic_atom": -7.0}, {"order": "spins opposed in none of the Mn1–Mn1 pairs at 2.87 Å, none of the Mn2–Mn3 pairs at 2.92 Å, all of the Mn1–Mn3 pairs at 3.43 Å, none of the Mn1–Mn2 pairs at 3.45 Å and none at 4.96 Å", "energy_meV_per_magnetic_atom": -5.4}, {"order": "spins opposed in none of the Mn1–Mn1 pairs at 2.87 Å, none of the Mn2–Mn3 pairs at 2.92 Å, all of the Mn1–Mn3 pairs at 3.43 Å, all of the Mn1–Mn2 pairs at 3.45 Å and all at 4.96 Å", "energy_meV_per_magnetic_atom": -5.4}, {"order": "parallel spins", "energy_meV_per_magnetic_atom": 0}, {"order": "spins opposed in all of the Mn1–Mn1 pairs at 2.87 Å, half of the Mn2–Mn3 pairs at 2.92 Å, half of the Mn1–Mn3 pairs at 3.43 Å, half of the Mn1–Mn2 pairs at 3.45 Å and none at 4.96 Å", "energy_meV_per_magnetic_atom": 9.5}]}, "ground_state": {"method": "r²SCAN+U", "program": "dft", "energy_above_hull_meV_per_atom": 0}, "notes_on_the_results": {"notes": ["By their coarse meshes of k-points, the list's energies can be several meV off.", "Spins are parallel out to 2.92 Å, and opposed in all of the Mn1–Mn3 pairs at 3.42 Å and in all of the Mn1–Mn2 pairs at 3.44 Å. The spins form (001) layers 2.2 to 4.6 Å apart, two up and two down.", "This is the lowest state found from 25 collinear starts. The list's distances and energies, per Mn, are from rougher runs with fewer k-points, on the structure relaxed from parallel spins. With the two compared states relaxed and with the full k-points, this state lies 8.6 meV per Mn below parallel spins. The list leaves out further states, from −3.9 up."]}}